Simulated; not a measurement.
{"formula": "Rb2CeTe3", "space_group": "C2/m", "property": "band gap", "method": {"name": "HSE06, without phonons or spin–orbit coupling, but for the values that name the coupling", "program": "dft", "known_error": "In our three tests on gaps that end in an empty f level, HSE06 without spin–orbit coupling lay 0 to 1.1 eV above the measured optical gap."}, "notes": ["The change that spin–orbit coupling makes to the gap is from HSE06 made self-consistent with it.", "Coordinates of k are in the reciprocal axes of the conventional cell.", "The remaining notes are on the crystal's structure and ground state.", "r²SCAN leaves the 4f electron of trivalent Ce at the Fermi level, which can make an insulator a metal. A partly filled 4f shell has several states in r²SCAN, and a calculation can end in one that is up to 0.1 eV per atom above the lowest."], "caution": "The crystal's structure or ground state is in some doubt; see the notes after the results.", "structure": {"cell": {"a": 8.222, "b": 14.215, "c": 8.79, "beta": 108.31}, "sites": [["Rb", "2a", 0, 0, 0], ["Rb", "2d", 0, 0.5, 0.5], ["Rb", "4g", 0, 0.3486, 0], ["Ce", "4h", 0, 0.1684, 0.5], ["Te", "4i", 0.1953, 0, 0.7028], ["Te", "8j", 0.2411, 0.1874, 0.2902]], "relaxed_in": "r²SCAN+rVV10", "starting_structure": "a calculated one, made by putting other elements into a structure from the Materials Project or the Crystallography Open Database and relaxing it with the learned potential PET-OMat"}, "values": {"band_gap_eV": 1.47, "gap_type": "direct", "valence_top_at": "Γ", "conduction_bottom_at": "Γ", "least_direct_gap_eV": 1.47, "band_gap_with_spin_orbit_eV": 1.17, "least_direct_gap_with_spin_orbit_eV": 1.17}, "ground_state": {"method": "r²SCAN+rVV10", "program": "dft", "energy_above_hull_meV_per_atom": 63, "band_gap_eV": 0.91, "band_gap_with_spin_orbit_eV": 0.74, "magnetic_order": "none"}, "notes_on_the_results": {"notes": ["The conduction bands are as low at the zone-boundary point k = (0, 0, 0.5), to within 0.01 eV.", "The remaining notes are on the crystal's structure and ground state.", "Its Ce comes out tetravalent, with no moment, which is doubtful in a compound without N, O, F or Cl: in our tests Ce was trivalent in all 30 such compounds that had a gap and a measured structure, though most of their formulas ask for that. So the real crystal, if it exists, may have moments on Ce, and then a narrower gap or none, whatever the method's usual error."]}, "run_times": {"this_property": ["HSE06 single point with band energies (12 atoms, 36 k-points, bands at 5 k-points): 3.2 min on 32 vCPUs (Intel Xeon).", "HSE06 single point with band energies (12 atoms, 8 k-points, bands at 2 k-points): 56 s on 16 vCPUs (AMD EPYC).", "HSE06+SOC single point with band energies (12 atoms, 8 k-points, bands at 2 k-points): 5.5 min on 32 vCPUs (Intel Xeon).", "Together these used 4.9 vCPU-hours."]}}